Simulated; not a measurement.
{"formula": "YCr4Al8", "space_group": "I4/mmm", "property": "electric field gradients and quadrupole couplings", "method": {"name": "r²SCAN", "program": "dft", "known_error": "In our tests on 74 crystals, none a known magnet or with a U, 83 quadrupole couplings lay typically 10% from the measured ones, but small ones can be far off, and in four salts with nearly degenerate d orbitals Fe's Mössbauer splittings were mostly 1.6 to 3 times too large."}, "notes": ["The gradients are for atoms at rest. Vzz is the tensor's principal value of largest size. A coupling is the size of eQVzz/h, for the isotope's tabulated quadrupole moment Q (Stone, IAEA, INDC(NDS)-0833, 2021). A site's number counts its element's sites in the structure's order.", "The gradients are those of the magnetic state, whose order, uneven filling of the orbitals or slight distortion can give a site a gradient or an asymmetry that the structure's symmetry forbids. Where it makes a site's atoms differ, the largest is given. An NQR line leaves out the hyperfine field of that order, which would split it.", "The remaining notes are on the crystal's structure and ground state.", "r²SCAN can give a metal moments that are too large, or that the real one lacks, and can choose the wrong order."], "caution": "Some of these results are doubtful; see the notes after them.", "values": {"sites": {"Y": {"Vzz_1e21_V_per_m2": 4.84, "asymmetry": 0.0}, "Cr": {"Vzz_1e21_V_per_m2": -3.18, "asymmetry": 0.22, "isotope": "53Cr", "quadrupole_coupling_size_MHz": 11.5, "highest_NQR_line_MHz": 5.81}, "Al1": {"Vzz_1e21_V_per_m2": 1.88, "asymmetry": 0.58, "Vzz_axis": "along c", "isotope": "27Al", "quadrupole_coupling_size_MHz": 6.68, "highest_NQR_line_MHz": 1.9}, "Al2": {"Vzz_1e21_V_per_m2": 2.81, "asymmetry": 0.73, "Vzz_axis": "at right angles to c", "isotope": "27Al", "quadrupole_coupling_size_MHz": 9.96, "highest_NQR_line_MHz": 2.76}}}, "structure": {"cell": {"a": 9.014, "c": 5.19}, "sites": [["Y", "2a", 0, 0, 0], ["Cr", "8f", 0.25, 0.25, 0.25], ["Al", "8i", 0.3486, 0, 0], ["Al", "8j", 0.2742, 0.5, 0]], "relaxed_in": "r²SCAN", "starting_structure": "a calculated one from the Materials Project"}, "ground_state": {"method": "r²SCAN", "program": "dft", "energy_above_hull_meV_per_atom": 0, "magnetic_order": "antiferromagnetic"}, "notes_on_the_results": {"notes": ["By Löwdin's projections, Al1's p orbital along the axis of Vzz holds 0.66 electrons, and the two across it 0.81 each on average; Al2's p orbital along the axis of Vzz holds 0.67 electrons, and the two across it 0.84 each on average. These counts move charge from anions to cations, so they compare only between sites with like neighbours, and to about 0.03 electron. So small an imbalance says little about the gradient.", "At Y and Cr, a coarser mesh of k-points may change the gradient by up to a quarter, or by 0.04 × 10²¹ V/m² where it is small."]}, "run_times": {"this_property": ["r²SCAN single point with electric field gradients, 2 runs (26 atoms, spin-polarised): 20 s (128 k-points) and 31 s (250 k-points) on 16 vCPUs.", "r²SCAN single point (26 atoms, 250 k-points, spin-polarised): 27 s on 16 vCPUs (Intel Xeon).", "Together these used 21 vCPU-minutes."]}}